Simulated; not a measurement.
{"formula": "BaAuP", "space_group": "P6_3/mmc", "property": "relaxed structure and formation energy", "method": {"name": "r²SCAN+rVV10", "program": "dft", "known_error": "On compounds with a large volume per atom in our tests, it missed measured formation enthalpies by 0.06 eV per atom and volumes by 1.7% on average. Its competing phases and elements may have used any of our builds. Put on one zero, their energies agreed within 0.13 meV per atom in nine of ten, but about one magnetic run in fifty ended in another state."}, "notes": ["A learned potential took the relaxation's first steps, and DFT finished it. No distortion of lower symmetry was looked for, except any that an order of spins or orbitals brings, so the crystal may be unstable against one.", "The values with spin–orbit coupling rest on a further run, with no atom moved. All the others leave it out.", "The hull is built from a list of measured and predicted phases of these elements, in the same method. Most of those were relaxed by a learned potential and then loosely by DFT, which in a few left the potential's cell as it was.", "In our tests the cohesive energies of 22 transition metals missed by 0.4 eV per atom on average, and a compound carries its elements' errors in proportion.", "The states at the Fermi level are averaged over about 0.1 eV.", "The formation energy is relative to bcc Ba, fcc Au and black P (measured enthalpies usually start from red P or else from white P, which lies higher).", "Our list of phases has no other structure of this formula, so none was compared."], "structure": {"cell": {"a": 4.408, "c": 9.038}, "sites": [["Ba", "2a", 0, 0, 0], ["Au", "2c", "1/3", "2/3", 0.25], ["P", "2d", "1/3", "2/3", 0.75]], "relaxed_in": "r²SCAN+rVV10", "before_relaxation": {"source": "a calculated one from the Materials Project", "space_group": "P6_3/mmc", "cell": {"a": 4.428, "c": 9.201}, "sites": [["Ba", "2a", 0, 0, 0], ["Au", "2c", "1/3", "2/3", 0.25], ["P", "2d", "1/3", "2/3", 0.75]]}}, "values": {"formation_energy_eV_per_atom": -1.039, "energy_above_hull_meV_per_atom": 0, "cohesive_energy_eV_per_atom": 4.23, "band_gap_eV": 0.0, "states_at_fermi_level_per_eV_per_atom": 0.08, "unenhanced_sommerfeld_coefficient_mJ_per_K2_per_mol_of_atoms": 0.18, "density_g_per_cm3": 7.98, "volume_Å3_per_atom": 25.35, "magnetic_order": "none", "formation_energy_with_spin_orbit_eV_per_atom": -1.046, "band_gap_with_spin_orbit_eV": 0.0, "states_at_fermi_level_with_spin_orbit_per_eV_per_atom": 0.08, "dimensions_of_bonding": 3, "is_polar": false, "nearest_neighbours_Å": {"Au–P": 2.55, "Ba–Au": 3.4}, "neighbours": {"Ba": "6 Au at 3.40 Å and 6 P at 3.40 Å [BaP₆ octahedron, angles 81 to 99°]", "Au": "3 P at 2.55 Å and 6 Ba at 3.40 Å [AuP₃ trigonal plane]", "P": "3 Au at 2.55 Å and 6 Ba at 3.40 Å [PAu₃Ba₆ tricapped trigonal prism]"}, "lowest_mixture_of_other_formulas": [{"formula": "Ba3Au4P2", "space_group": "C2/m", "share_of_atoms": 0.6, "formation_energy_eV_per_atom": -0.921, "structure_is_from": "Alexandria"}, {"formula": "Ba2AuP3", "space_group": "P2_1/c", "share_of_atoms": 0.4, "formation_energy_eV_per_atom": -1.027, "structure_is_by_analogy": true}], "energy_above_that_mixture_meV_per_atom": -76}, "notes_on_the_results": {"notes": ["Through its 6 P, Ba shares faces with 2 Ba, edges with 6 Ba and 6 Au, and corners with 12 Ba (Ba–P–Ba 136°) and 6 Au. Through its 3 P, Au shares edges with 6 Ba, and corners with 6 Ba and 6 Au (Au–P–Au 120°).", "The relaxed crystal is itself among the listed phases, one from the Materials Project, and the Materials Project or the COD lists a sample in its space group.", "No lower state came from starting with parallel spins.", "It has no gap, as the valence and conduction bands overlap, by at least 0.34 eV.", "With spin–orbit coupling it has no gap, as the valence and conduction bands overlap by at least 0.32 eV. Without it there is none, as they overlap by at least 0.34 eV. The two overlaps come from different k-points, so a change in them needn't all be the coupling's."]}, "run_times": {"relaxation_and_ground_state": ["r²SCAN+rVV10 single point, 5 runs (6 atoms): from 7 s (256 k-points, light settings) to 14 s (726 k-points) on 4 vCPUs (AMD EPYC), summing to 46 s.", "r²SCAN+rVV10 relaxation (6 atoms, 324 k-points, 4 steps): 16 s on 4 vCPUs (AMD EPYC).", "r²SCAN+rVV10 single point with band energies, 2 runs (6 atoms, 405 k-points): 6 s (bands at 147 k-points) and 8 s (bands at 414 k-points) on 16 vCPUs (AMD EPYC).", "r²SCAN+rVV10 single point with band energies, 2 runs (6 atoms, 405 k-points): 8 s (bands at 25 k-points) and 8 s (bands at 20 k-points) on 4 vCPUs (AMD EPYC).", "r²SCAN+rVV10 single point with density of states (6 atoms, 196 k-points, 1,568-point k-mesh for the density of states): 12 s on 4 vCPUs (AMD EPYC).", "r²SCAN+rVV10+SOC single point with density of states (6 atoms, 196 k-points, 1,568-point k-mesh for the density of states): 13 s on 16 vCPUs (AMD EPYC).", "r²SCAN+rVV10+SOC single point with band energies (6 atoms, 196 k-points, bands at 10 k-points): 6 s on 16 vCPUs (AMD EPYC).", "Together these used 15 vCPU-minutes."]}}